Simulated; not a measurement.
{"formula": "Pt9Al2Sn", "space_group": "P4/mmm", "property": "orbital make-up of the electronic states", "method": {"name": "r²SCAN, with Löwdin's projections of the states", "program": "our DFT code", "known_error": "In our tests on 61 crystals, our DFT code and VASP agreed within 0.05 eV on a centre and 1 point on a share nine times in ten, but another choice of orbitals often changes a share by 10 to 60% of itself, and typically moves a centre by 0.1 eV, or by 0.3 for an early metal's d and 0.7 for a metal's p."}, "notes": ["Our DFT code projects the states on free atoms' orbitals, made orthogonal by Löwdin's method, and our own script averages over energy, so counts and shares are approximate.", "A shell's centre is the mean energy of the middle 80% of its filled states, over all its element's atoms, and its marks are the means around their 10% and 90% points. Its count includes its share of the bonds, so a formally empty shell has one too.", "Energies are from the Fermi level, and states are counted down to −12 eV, or −17 for Al 3p, Sn 5s and Sn 5p. A shell may have gaps between its marks, so its centre is a mean and needn't be a level. Weight in a distant band can pull a mark far out, and the centre too.", "Densities of states are of both spins, and are converged to about 5%, except beside narrow peaks and in dips. Those at the Fermi level are averaged over about 0.1 eV, so beside a steep edge they take in its tail.", "The rest of the states lies in shells that aren't named, such as most elements' outer s, or in no orbital, as between the atoms. Most metals' empty p shells aren't projected on, so their neighbours' counts and shares take in part of that weight.", "These states are calculated without spin–orbit coupling, which would split Pt 5d and Sn 5p."], "structure": {"cell": {"a": 3.933, "c": 11.826}, "sites": [["Pt", "1a", 0, 0, 0], ["Pt", "2e", 0, 0.5, 0.5], ["Pt", "2g", 0, 0, 0.338], ["Pt", "4i", 0, 0.5, 0.1771], ["Al", "2h", 0.5, 0.5, 0.3382], ["Sn", "1c", 0.5, 0.5, 0]], "relaxed_in": "r²SCAN", "starting_structure": "a calculated one from the Alexandria database"}, "values": {"filled_shells": {"Pt 5d": {"electrons_per_atom": 9.0, "centre_eV": -3.53, "lower_mark_eV": -6.1, "upper_mark_eV": -1.2}, "Al 3p": {"electrons_per_atom": 2.1, "centre_eV": -5.03, "lower_mark_eV": -8.0, "upper_mark_eV": -1.7}, "Sn 5s": {"electrons_per_atom": 1.5, "centre_eV": -7.84, "lower_mark_eV": -10.8, "upper_mark_eV": -1.0}, "Sn 5p": {"electrons_per_atom": 2.5, "centre_eV": -5.23, "lower_mark_eV": -7.8, "upper_mark_eV": -1.7}}, "states_at_the_fermi_level_per_eV_per_atom": 0.54, "mean_states_per_eV_per_atom_in_ranges_from_the_fermi_level": {"−1.5 to 0 eV": 0.77, "−0.3 to 0 eV": 0.61, "0 to 0.3 eV": 0.42, "0 to 1.5 eV": 0.28}, "shares_at_the_fermi_level_percent": {"Pt 5d": 93, "Al 3p": 1, "Sn 5p": 1, "the rest": 6}, "states_at_the_fermi_level_per_eV_per_atom_of_its_element": {"Pt 5d": 0.66, "Al 3p": 0.036, "Sn 5s": 0.009, "Sn 5p": 0.039}}, "ground_state": {"method": "r²SCAN", "program": "our DFT code", "energy_above_hull_meV_per_atom": 7, "magnetic_order": "none"}, "notes_on_the_results": {"notes": ["Within 1.5 eV of the Fermi level the density of states, per eV and atom and averaged over about 0.1 eV, is highest (1.10) at the lower end of that range. Within 1.5 eV of the Fermi level it is lowest (0.087) at +0.65 eV.", "The remaining notes are on the crystal's structure and ground state.", "Spin–orbit coupling takes the ground state's density of states at the Fermi level from 0.54 to 0.41 per eV per atom."]}, "run_times": {"this_property": ["Our DFT code, r²SCAN single point with density of states (12 atoms, 243 k-points, 1,734-point k-mesh for the density of states): 16 s on 16 vCPUs (Intel Xeon)."]}}